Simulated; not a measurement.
{"formula": "Hf4Ti3", "space_group": "P6_3/m", "property": "Bader charges", "method": {"name": "r²SCAN, with Bader's analysis of the density", "program": "our DFT code", "known_error": "In our tests on over 100 crystals, our DFT code's and VASP's mean charges of an element differed by 0.01 e in the median, and by about 0.3 e at most, in perchlorates, where our DFT code's match a calculation with all the electrons."}, "notes": ["Sites are numbered by element in the order of the structure's list, and are given only where an element's atoms differ by 0.05 e or more.", "A Bader charge is not an oxidation state: in a salt it's usually smaller, and in an alloy it also counts how the atoms share the space.", "Our own script averages the atoms' charges, and gives any maximum of the density on a bond between two like atoms of a non-metal or metalloid to those atoms.", "Electrons between the atoms, as in an electride, count as an atom's unless the density has a maximum there.", "The values leave out spin–orbit coupling."], "structure": {"cell": {"a": 8.196, "c": 4.861}, "sites": [["Hf", "2c", "1/3", "2/3", 0.25], ["Hf", "6h", 0.4611, 0.0927, 0.25], ["Ti", "6h", 0.0405, 0.8172, 0.25]], "relaxed_in": "r²SCAN", "starting_structure": "a calculated one from the Alexandria database"}, "values": {"mean_charges_e": {"Hf": -0.28, "Ti": 0.38}, "charges_of_unlike_sites_e": {"Hf1": -0.52, "Hf2": -0.2}, "mean_basin_volumes_Å3": {"Hf": 23.4, "Ti": 16.0}}, "ground_state": {"method": "r²SCAN", "program": "our DFT code", "energy_above_hull_meV_per_atom": 49, "magnetic_order": "none"}, "run_times": {"this_property": ["Our DFT code, r²SCAN single point with Bader charges (14 atoms, 360 k-points): 55 s on 16 vCPUs (Intel Xeon)."]}}